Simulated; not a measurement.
{"formula": "Cu7Zn", "space_group": "Fm-3m", "property": "plasma frequency and Fermi velocity", "method": {"name": "r²SCAN", "program": "The DFT code and BoltzTraP2 26.3.1", "known_error": "In our tests on 28 metals, its plasma frequencies missed the measured ones by 13% in the median and were mostly too high, most of all in the magnets Fe and FeSn, at 1.7 and 2.6 times the measured."}, "notes": ["BoltzTraP2 interpolated the bands from 195 irreducible k-points. The sums over the Fermi surface are at 300 K, without spin–orbit coupling. The plasma frequency is Drude's, unscreened. All electrons are taken to have one mean free path λ, which isn't calculated. Correlations that make electrons heavier are left out."], "values": {"plasma_frequency_eV": 8.54, "rms_fermi_velocity_1e5_m_per_s": 10.7, "resistivity_times_mean_free_path_1e-16_ohm_m2": 7.43}, "structure": {"cell": {"a": 7.201}, "sites": [["Cu", "4a", 0, 0, 0], ["Cu", "24d", 0, 0.25, 0.25], ["Zn", "4b", 0.5, 0.5, 0.5]], "relaxed_in": "r²SCAN", "starting_structure": "a calculated one from the Alexandria database"}, "ground_state": {"method": "r²SCAN", "program": "dft", "energy_above_hull_meV_per_atom": 1, "magnetic_order": "none"}, "notes_on_the_results": {"notes": ["On their own k-mesh, these sums have 0.29 states per eV and atom at the Fermi level."]}, "run_times": {"this_property": ["r²SCAN single point with band energies, 3 runs (8 atoms, 8×8×8 k-mesh): from 8 s (bands at 35 k-points) to 17 s (bands at 195 k-points) on 4 vCPUs (AMD EPYC), summing to 36 s.", "r²SCAN single point with band energies, 2 runs (8 atoms, 8×8×8 k-mesh, bands at 320 k-points): 10 to 12 s each on 16 vCPUs (AMD EPYC).", "BoltzTraP2, band interpolation and Boltzmann transport, 3 runs (8 atoms, 5 bands): from 14 s (195 irreducible k-points) to 19 s (84 irreducible k-points) on 4 vCPUs (AMD EPYC), summing to 51 s.", "Together these used 12 vCPU-minutes."]}}